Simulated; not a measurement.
{"formula": "Ca2MnGeO6", "space_group": "P2_1/c", "property": "refractive index and optical absorption", "method": {"name": "r²SCAN+U by independent particles, moved to HSE06's gap, without excitons, local fields, phonons or spin–orbit coupling", "program": "dft", "known_error": "We have no test on magnets, and in our tests on 54 other crystals with direct gaps over 1.2 eV, it missed the refractive index measured below the gap by 3% on average."}, "notes": ["In a magnet one shift for all transitions is crude, and those within an ion's own shell, which colour many such crystals, are missing.", "The onsets share the error of HSE06's gap. In our tests on 44 magnetic insulators of 3d metals, HSE06 missed the measured gap, mostly an edge of absorption, by 0.7 eV on average, and was usually too wide.", "Coordinates of k are in the reciprocal axes of the conventional cell.", "The remaining notes are on the crystal's structure and ground state.", "In our tests on oxides, the gap in r²SCAN with a U missed measured ones by 0.5 eV on average, and was about as often too wide as too narrow.", "r²SCAN+U can choose the wrong magnetic order, or give one to a crystal that really has none."], "structure": {"cell": {"a": 5.261, "b": 5.289, "c": 9.114, "beta": 125.23}, "sites": [["Ca", "4e", 0.2428, 0.0369, 0.75], ["Mn", "2a", 0, 0, 0], ["Ge", "2d", 0.5, 0, 0.5], ["O", "4e", 0.1775, 0.2125, 0.4638], ["O", "4e", 0.2518, 0.7146, 0.4635], ["O", "4e", 0.3209, 0.0124, 0.251]], "relaxed_in": "r²SCAN+U (U = 1.7 eV on Mn)", "starting_structure": "a calculated one from the Alexandria database"}, "values": {"refractive_index_at_long_wavelengths": 2.26, "electronic_permittivity": 5.12, "refractive_index_at_589_nm": 2.4, "refractive_index_at_589_nm_by_polarisation": {"at 52° from c": 2.39, "along b": 2.4, "at 17° from a": 2.41}, "birefringence_at_long_wavelengths": 0.012, "birefringence_at_589_nm": 0.015, "abbe_number": null, "onset_of_direct_absorption_at_1_per_μm_eV": 3.08, "onset_above_band_gap_eV": 0.44, "onset_of_direct_absorption_at_10_per_μm_eV": 3.35, "direct_absorption_at_589_nm_per_μm": 0, "efficiency_of_an_ideal_solar_cell_0.5_μm_thick_by_direct_absorption_percent": 4.0}, "ground_state": {"method": "r²SCAN+U", "program": "dft", "energy_above_hull_meV_per_atom": 50, "magnetic_order": "ferromagnetic"}, "notes_on_the_results": {"notes": ["Every transition is moved up by 1.05 eV, which makes the least direct gap 2.71 eV, as in HSE06. The band gap in HSE06 is 2.64 eV, and without a phonon or the flip of a spin nothing is absorbed between the two.", "The transition across r²SCAN+U's least direct gap, at the zone-boundary point k = (0.5, 0.5, −0.5), is forbidden or nearly so: its Kane energy 2|p|²/m is under 0.01 eV. The first transition at that point whose mean Kane energy is 1 eV or more lies 0.72 eV higher.", "Direct absorption that is under 1 per μm, but can still matter in a thick piece, begins at the least direct gap of 2.71 eV.", "Some polarisation reaches 1 per μm at 3.05 eV, and at 3.15 eV all of them do, a spread of 0.11 eV. The first polarisation lies along b and the last at 51° from a, 90° apart.", "Up to 10 eV, the mean ε₂, smoothed, has peaks of 4.9 at 4.0 eV, 6.5 at 4.9 eV and 2.3 at 8.1 eV.", "The mean index rises by 0.1325 from 656 to 486 nm, for an Abbe number of 10.6, which doesn't count, since the crystal absorbs at or near those wavelengths.", "Sunlight (AM1.5G) offers 4.6 mA/cm² above the band gap of 2.64 eV, of which a film 500 nm thick on a mirror, with no reflection at its front, absorbs 1.9 by direct transitions. With only the radiative loss of a perfect absorber with that gap, a film's efficiency would be 4.0%."]}, "run_times": {"this_property": ["HSE06 single point with band energies, 2 runs (20 atoms, 36 k-points, spin-polarised): 50 s (bands at 1 k-point) and 51 s (bands at 7 k-points) on 16 vCPUs (AMD EPYC).", "r²SCAN+U single point with independent-particle optics, 2 runs (20 atoms, 192 k-points, spin-polarised): 52 s (1 k-point for the optics, 57 empty bands) and 21 min (80 empty bands) on 16 vCPUs (AMD EPYC).", "Together these used 6.3 vCPU-hours."]}}